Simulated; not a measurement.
{"formula": "YbMgGe", "space_group": "Pnma", "property": "relaxed structure and formation energy", "method": {"name": "r²SCAN", "program": "dft", "known_error": "On alloys and other crystals with few anions or none in our tests, it missed measured formation enthalpies by 0.05 eV per atom and volumes by 1.5% on average."}, "notes": ["A learned potential took the relaxation's first steps, and DFT finished it. No distortion of lower symmetry was looked for, except any that an order of spins or orbitals brings, so the crystal may be unstable against one.", "The hull is built from a list of measured and predicted phases of these elements, in the same method. Most of those were relaxed by a learned potential and then loosely by DFT, which in a few left the potential's cell as it was.", "The states at the Fermi level are averaged over about 0.1 eV.", "The formation energy is relative to fcc Yb, hcp Mg and diamond Ge.", "A real form can lie above another if it is made at high pressure or temperature. DFT can also misrank two forms, as r²SCAN puts rutile above anatase, and hcp Co above bcc.", "r²SCAN binds trivalent Yb too weakly, by about 0.6 eV for each Yb atom beyond its usual error, and divalent YbCl₂ by 0.4, in our tests against measurement. It also puts Yb's filled 4f levels too high, which narrows the gap of a compound of divalent Yb or closes it."], "structure": {"cell": {"a": 7.299, "b": 4.358, "c": 8.41}, "sites": [["Yb", "4c", 0.0239, 0.25, 0.1799], ["Mg", "4c", 0.1435, 0.25, 0.5615], ["Ge", "4c", 0.2619, 0.25, 0.8827]], "relaxed_in": "r²SCAN", "before_relaxation": {"source": "a calculated one from the Materials Project", "space_group": "Pnma", "cell": {"a": 7.478, "b": 4.433, "c": 8.331}, "sites": [["Yb", "4c", 0.0205, 0.25, 0.1801], ["Mg", "4c", 0.1438, 0.25, 0.5629], ["Ge", "4c", 0.2669, 0.25, 0.8841]]}}, "values": {"formation_energy_eV_per_atom": -0.663, "energy_above_hull_meV_per_atom": 10, "cohesive_energy_eV_per_atom": 3.2, "band_gap_eV": 0.0, "states_at_fermi_level_per_eV_per_atom": 0.69, "unenhanced_sommerfeld_coefficient_mJ_per_K2_per_mol_of_atoms": 1.63, "density_g_per_cm3": 6.7, "volume_Å3_per_atom": 22.29, "magnetic_order": "none", "list_of_orders": [{"order": "no moments", "energy_meV_per_magnetic_atom": -0.3}, {"order": "parallel spins", "energy_meV_per_magnetic_atom": 0}], "formation_energy_with_spin_orbit_eV_per_atom": -0.665, "band_gap_with_spin_orbit_eV": 0.0, "states_at_fermi_level_with_spin_orbit_per_eV_per_atom": null, "dimensions_of_bonding": 3, "is_polar": false, "nearest_neighbours_Å": {"Mg–Ge": 2.74, "Yb–Ge": 3.04}, "neighbours": {"Yb": "5 Ge (1 at 3.04, 2 at 3.06 and 2 at 3.18 Å), 6 Mg at 3.31 to 3.44 Å and 4 Yb (2 at 3.75 and 2 at 3.84 Å)", "Mg": "4 Ge (2 at 2.74, 1 at 2.82 and 1 at 2.84 Å), 2 Mg at 3.19 Å and 6 Yb at 3.31 to 3.44 Å", "Ge": "4 Mg (2 at 2.74, 1 at 2.82 and 1 at 2.84 Å) and 5 Yb (1 at 3.04, 2 at 3.06 and 2 at 3.18 Å)"}, "lowest_mixture_of_other_formulas": [{"formula": "Yb5Ge4", "space_group": "Pnma", "share_of_atoms": 0.429, "formation_energy_eV_per_atom": -0.854, "structure_is_from": "the Materials Project"}, {"formula": "Yb4Mg7Ge6", "space_group": "C2/m", "share_of_atoms": 0.405, "formation_energy_eV_per_atom": -0.571, "structure_is_by_analogy": true}, {"formula": "Mg", "share_of_atoms": 0.167}], "energy_above_that_mixture_meV_per_atom": -66}, "notes_on_the_results": {"notes": ["The values with spin–orbit coupling rest on a further run, with no atom moved. All the others leave it out. The states vary steeply with energy near the Fermi level, so their average can be far from the density at that level itself.", "The crystal lies 10 meV per atom above another structure of this formula, one built by analogy in space group P-62m. That structure has a formation energy of −0.673 eV per atom and 22.1 Å³ per atom, and is listed with 9 atoms in its primitive cell. On its own mesh of k-points, that structure's gap is zero in r²SCAN.", "The relaxed crystal is itself among the listed phases, one from the Materials Project, and the Materials Project or the COD lists a sample in its space group.", "This is the lowest state found from seven collinear starts. The list's distances and energies, per Yb, are from rougher runs with fewer k-points, on the structure relaxed from parallel spins. With the full k-points, and relaxed only where that promised a gain, this state lies 0.1 meV per Yb below the state without moments. Relaxing this order promised next to no gain, so its structure is the one to which the parallel start relaxed."]}, "run_times": {"relaxation_and_ground_state": ["r²SCAN single point, 7 runs (12 atoms): from 28 s (128 k-points, light settings) to 8.2 min (128 k-points, spin-polarised, light settings) on 4 vCPUs (AMD EPYC), summing to 23 min.", "r²SCAN single point, 4 runs (spin-polarised): from 62 s (24 atoms, 64 k-points, light settings) to 2.8 min (12 atoms, 128 k-points, light settings) on 16 vCPUs (AMD EPYC), summing to 6.9 min.", "r²SCAN relaxation (12 atoms, 144 k-points, spin-polarised, 6 steps): 5.2 min on 16 vCPUs (AMD EPYC).", "r²SCAN single point with band energies (12 atoms, 168 k-points, bands at 170 k-points): 27 s on 16 vCPUs (AMD EPYC).", "r²SCAN single point with density of states (12 atoms, 72 k-points, 576-point k-mesh for the density of states): 16 s on 16 vCPUs (AMD EPYC).", "r²SCAN+SOC single point with density of states (12 atoms, 72 k-points, 576-point k-mesh for the density of states): 3.5 min on 16 vCPUs (AMD EPYC).", "Together these used 5.9 vCPU-hours."]}}